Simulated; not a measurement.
{"material": "Os on CdS(0001)", "family": "semiconductors under one contact", "design": {"semiconductor": "CdS", "face": "(0001)", "contact": "Os"}, "name": "Os on CdS(0001)", "semiconductor": "CdS", "semiconductor_face": "(0001)", "contact": "Os", "contact_structure": "hcp", "contact_space_group": "P6_3/mmc", "spin": "none, so any magnetic order is left out", "terminating_element": null, "segregated_element": null, "method": "Periodic cells of alternating semiconductor and contact, each with two interfaces and its own orientation of the contact, which takes the strain. The learned potential PET-MAD chose each cell's endings and arrangement. Our DFT code then relaxed all but the semiconductor's middle in r²SCAN (PAW, 480 eV). A barrier joins r²SCAN's Fermi level to the bulk's HSE06 band edges through the electrostatic potential in that middle, with spin–orbit coupling in the valence edge. It is the named face's, and the interface energy is the mean of that face's and the opposite one's. The interface energy is against the bulk semiconductor and the strained contact, whose strain energy is the learned potential's, at the chemical potentials given, which are in the middle of any range that is left free, and against the pure element for any added atoms. That with no reservoir has each cell at the potentials that favour it least, of those that the two crystals allow. A relaxation has settled once its forces are under 0.12 eV/Å and the next step promises under 0.03 eV, or once they are under 0.35 eV/Å and two steps have gained under 0.03 eV.", "check_against_measurements": {"summary": "The calculated electron barriers were compared with 84 published values, for cleanly laid metals and a few silicides on 16 semiconductors, and their difference between two semiconductors under one contact was 0.42 eV off (root mean square), or 0.38 eV without two partly finished cases. Diamond, SiC, GaN and ZnO were then set aside, as their barriers had been 0.6 to 1.2 eV off in separate checks of changing the contact, and on the other eleven it was 0.30 eV off, against 0.58 eV for predicting none, with barriers that were 0.16 eV too low on average, and nearly 0.4 eV on ZnS, ZnTe and CdTe. The difference between two contacts on one III–V crystal was worse than predicting none, and so was that between two nitrides or other such compounds on Si or Ge. On Ge, counting a later comparison, six of the seven contacts that were calculated under 0.35 eV measure 0.49 to 0.60. The ordered alloys, InAs, GaSb, AlSb, AlP, BP, BAs, BeTe, CdSe, the polar faces of CdS, compound contacts on any of these but Si and Ge, hole barriers, interface energies and the effect of changing the face are unchecked.", "properties": {"electron barrier": {"bar": "missed, with an error in a change of 0.42 eV, against a bar of 0.40 and 1.50 for predicting no change, once two partly finished cases are counted", "least_change_taken_as_resolved": "0.45 eV"}}, "failed": {"a barrier's change between two contacts on one III–V crystal": "an error in a change of 0.22 eV, against a bar of 0.40 and 0.17 for predicting no change", "a barrier's change between two nitrides or other such compounds on Si or Ge": "an error in a change of 0.36 eV, against a bar of 0.40 and 0.26 for predicting no change"}}, "notes": ["on this polar face the barrier is rough, as the potential's slope in the semiconductor's middle is followed in a straight line to the face", "every interface is clean and at 0 K; the search lets the outer 3 to 4 Å of each crystal mix, which for a reactive metal can take up most or all of the contact, as that may be only 11 Å thick", "the search is short and can miss the lowest arrangement, and the barriers have no image lowering or band bending", "the k-mesh is shifted to leave out the zone's centre, so states at a band's very edge aren't sampled; a negative barrier means that the Fermi level lies in the band, and its size is rough", "VASP supplied the band edges' small steps from the k-mesh to the true extrema, and the spin–orbit shift", "the search could add or remove outer atoms, so the element that meets the contact needn't be the one that usually ends this face"], "caution": "Some of these results are doubtful; see the notes after them.", "electron_barrier_eV": -0.68, "hole_barrier_eV": 2.84, "hse06_band_gap_eV": 2.16, "interface_energy_J_per_m2": 1.75, "interface_energy_with_no_reservoir_J_per_m2": 2.43, "values_are": "means over the cells", "cells_without_a_result": 0, "barrier_standard_error_eV": 0.13, "barrier_standard_error_is": "from these cells' scatter", "chemical_potentials_against_the_elements_eV": {"Cd": -0.81, "S": -0.81, "Os": 0.0}, "cells": [{"contact_face": "(0001)", "contact_strains_percent": [-0.3, -0.3], "area_angstrom2": 45.2, "formula": "Cd20Os56S25", "electron_barrier_eV": -0.55, "hole_barrier_eV": 2.71, "interface_energy_J_per_m2": 1.76, "rough_electron_barrier_at_the_opposite_face_eV": 0.5, "k_mesh": [4, 4, 1], "largest_force_eV_per_angstrom": 0.06, "relaxation_settled": true, "thickest_mixed_layer_angstrom": 0.0, "contact_atoms": 56, "contact_atoms_over_3.6_angstrom_from_the_semiconductors": 42, "structure_from_the_learned_potential": {"lattice_angstrom": [[0.0, 7.223, 0.0], [-6.256, -3.612, 0.0], [0.229, -1.779, 41.95]], "species": ["Os", "Os", "Os", "Os", "Os", "Os", "Os", "Os", "Os", "Os", "Os", "Os", "Os", "Os", "S", "S", "S", "Cd", "Cd", "S", "S", "S", "Cd", "Cd", "Cd", "S", "S", "S", "Cd", "Cd", "Cd", "S", "S", "S", "Cd", "Cd", "Cd", "S", "S", "S", "Cd", "Cd", "Cd", "S", "S", "S", "Cd", "Cd", "Cd", "S", "S", "S", "Cd", "Cd", "Cd", "S", "S", "S", "S", "Os", "Os", "Os", "Os", "Os", "Os", "Os", "Os", "Os", "Os", "Os", "Os", "Os", "Os", "Os", "Os", "Os", "Os", "Os", "Os", "Os", "Os", "Os", "Os", "Os", "Os", "Os", "Os", "Os", "Os", "Os", "Os", "Os", "Os", "Os", "Os", "Os", "Os", "Os", "Os", "Os", "Os"], "cartesian_positions_angstrom": [[-0.732, 3.228, -15.835], [-1.64, 5.797, -15.84], [-5.228, 1.675, -15.834], [-2.523, 1.184, -15.831], [-6.099, -2.947, -15.834], [-4.33, -0.909, -15.832], [-3.412, 3.746, -15.813], [-1.346, 0.118, -13.765], [-4.015, 0.686, -13.749], [-4.885, 3.19, -13.73], [-3.142, 5.311, -13.716], [-0.457, 4.779, -13.665], [-5.764, -1.455, -13.653], [-2.276, 2.684, -13.625], [-0.72, 3.169, -11.962], [-1.657, 5.928, -11.935], [-3.781, 2.15, -11.89], [-5.859, -3.171, -11.254], [-4.191, -0.608, -11.231], [-2.143, 3.648, -8.995], [0.003, 0.068, -8.864], [-4.214, -0.04, -8.847], [-4.113, 2.46, -8.059], [-2.09, 5.944, -8.049], [-0.167, 2.505, -8.017], [-6.256, -1.204, -5.5], [-2.085, 6.019, -5.5], [-4.17, 2.408, -5.5], [-4.17, 0.0, -4.666], [0.0, 0.0, -4.666], [-2.085, 3.612, -4.666], [-4.17, 0.0, -2.112], [0.0, 0.0, -2.112], [-2.085, 3.612, -2.112], [-6.256, -1.204, -1.277], [-2.085, 6.019, -1.277], [-4.17, 2.408, -1.277], [-6.256, -1.204, 1.277], [-2.085, 6.019, 1.277], [-4.17, 2.408, 1.277], [-4.17, 0.0, 2.112], [0.0, 0.0, 2.112], [-2.085, 3.612, 2.112], [-4.17, 0.0, 4.666], [0.0, 0.0, 4.666], [-2.085, 3.612, 4.666], [-6.256, -1.204, 5.5], [-2.085, 6.019, 5.5], [-4.17, 2.408, 5.5], [-4.186, 2.389, 8.058], [-2.078, 6.006, 8.09], [-0.014, 2.417, 8.095], [-6.256, -3.625, 8.828], [-2.107, 3.602, 8.842], [-4.186, -0.01, 8.861], [-6.206, 0.924, 11.31], [-3.267, 0.246, 11.325], [-5.791, -3.025, 11.372], [-2.84, 3.55, 11.41], [-5.927, 2.497, 13.02], [-3.141, 1.922, 13.035], [-4.938, -0.071, 13.04], [-4.125, 4.567, 13.087], [-1.361, 4.043, 13.104], [-2.306, -0.596, 13.238], [-0.516, 1.459, 13.239], [-4.678, 1.459, 15.168], [-1.075, 5.559, 15.253], [-3.797, -1.143, 15.264], [-0.208, 3.026, 15.27], [-2.913, 3.52, 15.267], [-5.56, -3.193, 15.274], [-2.022, 0.956, 15.282], [-0.51, 1.454, 17.44], [-1.409, 4.033, 17.435], [-3.208, 1.972, 17.433], [-4.974, -0.082, 17.425], [-2.296, -0.613, 17.439], [-4.088, 4.548, 17.448], [-5.866, 2.478, 17.43], [-2.004, 0.939, 19.598], [-2.895, 3.515, 19.606], [-4.683, 1.453, 19.603], [-0.211, 3.004, 19.598], [-3.789, -1.123, 19.601], [-5.578, -3.193, 19.603], [-1.106, 5.581, 19.601], [-0.514, 1.454, 21.765], [-1.407, 4.032, 21.768], [-3.194, 1.968, 21.772], [-4.981, -0.094, 21.773], [-2.3, -0.609, 21.77], [-4.088, 4.55, 21.768], [-5.875, 2.483, 21.773], [-1.999, 0.94, 23.939], [-2.899, 3.514, 23.932], [-4.68, 1.453, 23.941], [-0.217, 2.998, 23.934], [-3.788, -1.126, 23.932], [-5.579, -3.188, 23.93], [-1.111, 5.578, 23.933]]}, "structure_relaxed_in_r2scan": {"lattice_angstrom": [[0.0, 7.223, 0.0], [-6.256, -3.612, 0.0], [0.211, -1.763, 41.897]], "species": ["Os", "Os", "Os", "Os", "Os", "Os", "Os", "Os", "Os", "Os", "Os", "Os", "Os", "Os", "S", "S", "S", "Cd", "Cd", "S", "S", "S", "Cd", "Cd", "Cd", "S", "S", "S", "Cd", "Cd", "Cd", "S", "S", "S", "Cd", "Cd", "Cd", "S", "S", "S", "Cd", "Cd", "Cd", "S", "S", "S", "Cd", "Cd", "Cd", "S", "S", "S", "Cd", "Cd", "Cd", "S", "S", "S", "S", "Os", "Os", "Os", "Os", "Os", "Os", "Os", "Os", "Os", "Os", "Os", "Os", "Os", "Os", "Os", "Os", "Os", "Os", "Os", "Os", "Os", "Os", "Os", "Os", "Os", "Os", "Os", "Os", "Os", "Os", "Os", "Os", "Os", "Os", "Os", "Os", "Os", "Os", "Os", "Os", "Os", "Os"], "cartesian_positions_angstrom": [[-0.723, 3.216, -15.835], [-1.629, 5.794, -15.834], [-5.238, 1.663, -15.837], [-2.523, 1.165, -15.836], [-6.104, -2.945, -15.827], [-4.336, -0.919, -15.834], [-3.403, 3.743, -15.812], [-1.342, 0.109, -13.76], [-4.014, 0.676, -13.768], [-4.878, 3.191, -13.756], [-3.126, 5.32, -13.731], [-0.449, 4.796, -13.623], [-5.757, -1.465, -13.637], [-2.298, 2.658, -13.649], [-0.752, 3.169, -12.0], [-1.672, 5.922, -11.919], [-3.799, 2.14, -11.909], [-5.904, -3.152, -11.284], [-4.244, -0.619, -11.256], [-2.122, 3.63, -8.978], [0.012, 0.051, -8.867], [-4.196, -0.045, -8.852], [-4.107, 2.45, -8.077], [-2.079, 5.937, -8.067], [-0.133, 2.485, -8.03], [-6.256, -1.204, -5.5], [-2.085, 6.019, -5.5], [-4.17, 2.408, -5.5], [-4.17, 0.0, -4.666], [0.0, 0.0, -4.666], [-2.085, 3.612, -4.666], [-4.17, 0.0, -2.112], [0.0, 0.0, -2.112], [-2.085, 3.612, -2.112], [-6.256, -1.204, -1.277], [-2.085, 6.019, -1.277], [-4.17, 2.408, -1.277], [-6.256, -1.204, 1.277], [-2.085, 6.019, 1.277], [-4.17, 2.408, 1.277], [-4.17, 0.0, 2.112], [0.0, 0.0, 2.112], [-2.085, 3.612, 2.112], [-4.17, 0.0, 4.666], [0.0, 0.0, 4.666], [-2.085, 3.612, 4.666], [-6.256, -1.204, 5.5], [-2.085, 6.019, 5.5], [-4.17, 2.408, 5.5], [-4.104, 2.428, 8.043], [-2.033, 6.036, 8.07], [0.041, 2.425, 8.078], [-6.192, -3.624, 8.851], [-2.015, 3.644, 8.913], [-4.142, 0.029, 8.859], [-6.229, 0.926, 11.334], [-3.288, 0.214, 11.344], [-5.801, -3.044, 11.396], [-2.843, 3.53, 11.443], [-5.963, 2.493, 13.052], [-3.147, 1.897, 13.058], [-4.963, -0.085, 13.042], [-4.133, 4.565, 13.085], [-1.37, 4.049, 13.129], [-2.327, -0.614, 13.267], [-0.511, 1.451, 13.257], [-4.688, 1.457, 15.197], [-1.1, 5.556, 15.28], [-3.819, -1.154, 15.279], [-0.228, 3.017, 15.284], [-2.931, 3.516, 15.265], [-5.57, -3.186, 15.288], [-2.027, 0.946, 15.285], [-0.52, 1.448, 17.43], [-1.432, 4.027, 17.413], [-3.213, 1.974, 17.431], [-4.998, -0.082, 17.412], [-2.323, -0.607, 17.438], [-4.103, 4.541, 17.447], [-5.881, 2.481, 17.432], [-2.015, 0.942, 19.587], [-2.905, 3.522, 19.6], [-4.692, 1.454, 19.6], [-0.224, 3.006, 19.595], [-3.803, -1.12, 19.586], [-5.593, -3.185, 19.593], [-1.12, 5.582, 19.585], [-0.528, 1.452, 21.738], [-1.422, 4.031, 21.736], [-3.214, 1.972, 21.744], [-4.998, -0.091, 21.744], [-2.316, -0.61, 21.754], [-4.103, 4.548, 21.743], [-5.889, 2.486, 21.749], [-2.011, 0.941, 23.913], [-2.913, 3.527, 23.918], [-4.694, 1.461, 23.924], [-0.24, 2.998, 23.918], [-3.807, -1.124, 23.9], [-5.593, -3.182, 23.917], [-1.126, 5.575, 23.902]]}}, {"contact_face": "(0001)", "contact_strains_percent": [1.6, 1.6], "area_angstrom2": 60.2, "formula": "Cd26Os63S32", "electron_barrier_eV": -0.81, "hole_barrier_eV": 2.97, "interface_energy_J_per_m2": 1.73, "rough_electron_barrier_at_the_opposite_face_eV": 1.86, "k_mesh": [4, 4, 1], "largest_force_eV_per_angstrom": 0.115, "relaxation_settled": true, "thickest_mixed_layer_angstrom": 0.0, "contact_atoms": 63, "contact_atoms_over_3.6_angstrom_from_the_semiconductors": 45, "structure_from_the_learned_potential": {"lattice_angstrom": [[8.341, 0.0, 0.0], [-4.17, 7.223, 0.0], [-2.153, 3.515, 39.564]], "species": ["Os", "Os", "Os", "Os", "Os", "Os", "Os", "Os", "Os", "Os", "Os", "Os", "Os", "Os", "Os", "Os", "Os", "Os", "S", "S", "S", "Cd", "Cd", "S", "S", "S", "S", "Cd", "Cd", "Cd", "Cd", "S", "S", "S", "S", "Cd", "Cd", "Cd", "Cd", "S", "S", "S", "S", "Cd", "Cd", "Cd", "Cd", "S", "S", "S", "S", "Cd", "Cd", "Cd", "Cd", "S", "S", "S", "S", "Cd", "Cd", "Cd", "Cd", "S", "S", "S", "S", "Cd", "Cd", "Cd", "Cd", "S", "S", "S", "S", "S", "Os", "Os", "Os", "Os", "Os", "Os", "Os", "Os", "Os", "Os", "Os", "Os", "Os", "Os", "Os", "Os", "Os", "Os", "Os", "Os", "Os", "Os", "Os", "Os", "Os", "Os", "Os", "Os", "Os", "Os", "Os", "Os", "Os", "Os", "Os", "Os", "Os", "Os", "Os", "Os", "Os", "Os", "Os", "Os", "Os"], "cartesian_positions_angstrom": [[4.972, 0.468, -15.681], [-0.599, 5.277, -15.661], [2.181, 0.463, -15.659], [0.78, 2.864, -15.659], [6.359, 2.867, -15.659], [7.744, 0.469, -15.66], [3.569, 2.872, -15.646], [2.182, 5.278, -15.647], [4.935, 5.262, -15.639], [-0.628, 6.866, -13.586], [4.994, 2.024, -13.562], [-1.969, 4.535, -13.564], [2.156, 2.039, -13.555], [0.755, 4.47, -13.556], [-3.314, 6.863, -13.561], [2.16, 6.926, -13.562], [-0.586, 2.071, -13.548], [3.559, 4.466, -13.456], [3.605, 2.702, -11.855], [2.055, 5.387, -11.852], [-1.926, 6.113, -11.775], [-0.122, 0.656, -11.144], [-1.566, 3.19, -11.142], [4.201, 0.03, -9.039], [2.075, 3.618, -8.984], [8.314, 0.013, -8.798], [6.248, 3.594, -8.799], [-1.962, 6.098, -8.101], [4.046, 2.341, -8.083], [1.953, 5.965, -8.083], [0.106, 2.475, -8.015], [2.085, 6.019, -5.5], [4.17, 2.408, -5.5], [-2.085, 6.019, -5.5], [0.0, 2.408, -5.5], [0.0, 0.0, -4.666], [-2.085, 3.612, -4.666], [4.17, 0.0, -4.666], [2.085, 3.612, -4.666], [0.0, 0.0, -2.112], [-2.085, 3.612, -2.112], [4.17, 0.0, -2.112], [2.085, 3.612, -2.112], [2.085, 6.019, -1.277], [4.17, 2.408, -1.277], [-2.085, 6.019, -1.277], [0.0, 2.408, -1.277], [2.085, 6.019, 1.277], [4.17, 2.408, 1.277], [-2.085, 6.019, 1.277], [0.0, 2.408, 1.277], [0.0, 0.0, 2.112], [-2.085, 3.612, 2.112], [4.17, 0.0, 2.112], [2.085, 3.612, 2.112], [0.0, 0.0, 4.666], [-2.085, 3.612, 4.666], [4.17, 0.0, 4.666], [2.085, 3.612, 4.666], [2.085, 6.019, 5.5], [4.17, 2.408, 5.5], [-2.085, 6.019, 5.5], [0.0, 2.408, 5.5], [4.172, 2.404, 8.082], [-2.088, 6.009, 8.083], [2.098, 6.008, 8.083], [0.003, 2.402, 8.09], [0.004, 7.213, 8.806], [6.253, 3.604, 8.874], [4.174, 7.215, 8.878], [2.09, 3.606, 8.879], [0.025, 7.192, 11.385], [0.024, 2.371, 11.415], [2.684, 3.91, 11.47], [4.196, 6.522, 11.471], [5.708, 3.91, 11.475], [2.764, 5.608, 13.123], [4.197, 3.126, 13.125], [-2.71, 5.609, 13.126], [1.366, 3.146, 13.163], [-1.312, 3.146, 13.163], [0.029, 0.826, 13.164], [5.524, 0.731, 13.218], [2.872, 0.732, 13.219], [0.028, 5.658, 13.221], [4.196, 1.591, 15.282], [-1.382, 6.376, 15.284], [1.436, 6.376, 15.284], [0.026, 3.973, 15.283], [6.981, 1.573, 15.283], [1.411, 1.572, 15.284], [4.196, 6.37, 15.29], [2.818, 3.985, 15.29], [5.573, 3.986, 15.29], [0.027, 5.583, 17.448], [2.807, 0.767, 17.449], [-2.754, 5.582, 17.453], [1.423, 3.179, 17.439], [0.026, 0.76, 17.439], [2.808, 5.582, 17.453], [-1.37, 3.178, 17.439], [5.587, 0.767, 17.448], [4.198, 3.176, 17.453], [1.415, 6.386, 19.594], [4.197, 1.568, 19.594], [-1.364, 6.385, 19.596], [2.807, 3.978, 19.599], [1.414, 1.569, 19.592], [4.196, 6.388, 19.6], [0.024, 3.976, 19.592], [6.976, 1.569, 19.592], [5.589, 3.976, 19.6], [0.028, 5.582, 21.742], [2.807, 0.768, 21.741], [-2.75, 5.584, 21.743], [1.415, 3.174, 21.732], [0.022, 0.77, 21.745], [2.802, 5.589, 21.742], [-1.362, 3.168, 21.744], [5.584, 0.765, 21.749], [4.2, 3.168, 21.741]]}, "structure_relaxed_in_r2scan": {"lattice_angstrom": [[8.341, 0.0, 0.0], [-4.17, 7.223, 0.0], [-2.156, 3.516, 39.54]], "species": ["Os", "Os", "Os", "Os", "Os", "Os", "Os", "Os", "Os", "Os", "Os", "Os", "Os", "Os", "Os", "Os", "Os", "Os", "S", "S", "S", "Cd", "Cd", "S", "S", "S", "S", "Cd", "Cd", "Cd", "Cd", "S", "S", "S", "S", "Cd", "Cd", "Cd", "Cd", "S", "S", "S", "S", "Cd", "Cd", "Cd", "Cd", "S", "S", "S", "S", "Cd", "Cd", "Cd", "Cd", "S", "S", "S", "S", "Cd", "Cd", "Cd", "Cd", "S", "S", "S", "S", "Cd", "Cd", "Cd", "Cd", "S", "S", "S", "S", "S", "Os", "Os", "Os", "Os", "Os", "Os", "Os", "Os", "Os", "Os", "Os", "Os", "Os", "Os", "Os", "Os", "Os", "Os", "Os", "Os", "Os", "Os", "Os", "Os", "Os", "Os", "Os", "Os", "Os", "Os", "Os", "Os", "Os", "Os", "Os", "Os", "Os", "Os", "Os", "Os", "Os", "Os", "Os", "Os", "Os"], "cartesian_positions_angstrom": [[4.969, 0.468, -15.681], [-0.597, 5.273, -15.696], [2.182, 0.473, -15.69], [0.785, 2.872, -15.657], [6.347, 2.865, -15.673], [7.732, 0.471, -15.66], [3.574, 2.872, -15.65], [2.178, 5.289, -15.653], [4.928, 5.264, -15.648], [-0.635, 6.855, -13.63], [4.998, 2.03, -13.572], [-1.959, 4.533, -13.596], [2.178, 2.042, -13.58], [0.769, 4.479, -13.586], [-3.297, 6.873, -13.599], [2.157, 6.909, -13.563], [-0.582, 2.07, -13.543], [3.569, 4.464, -13.45], [3.604, 2.696, -11.852], [2.042, 5.376, -11.843], [-1.908, 6.119, -11.795], [-0.141, 0.634, -11.166], [-1.594, 3.182, -11.156], [4.205, 0.027, -9.032], [2.078, 3.614, -8.94], [8.316, 0.01, -8.805], [6.251, 3.593, -8.799], [-1.964, 6.098, -8.115], [4.057, 2.336, -8.088], [1.957, 5.969, -8.087], [0.092, 2.464, -8.015], [2.085, 6.019, -5.5], [4.17, 2.408, -5.5], [-2.085, 6.019, -5.5], [0.0, 2.408, -5.5], [0.0, 0.0, -4.666], [-2.085, 3.612, -4.666], [4.17, 0.0, -4.666], [2.085, 3.612, -4.666], [0.0, 0.0, -2.112], [-2.085, 3.612, -2.112], [4.17, 0.0, -2.112], [2.085, 3.612, -2.112], [2.085, 6.019, -1.277], [4.17, 2.408, -1.277], [-2.085, 6.019, -1.277], [0.0, 2.408, -1.277], [2.085, 6.019, 1.277], [4.17, 2.408, 1.277], [-2.085, 6.019, 1.277], [0.0, 2.408, 1.277], [0.0, 0.0, 2.112], [-2.085, 3.612, 2.112], [4.17, 0.0, 2.112], [2.085, 3.612, 2.112], [0.0, 0.0, 4.666], [-2.085, 3.612, 4.666], [4.17, 0.0, 4.666], [2.085, 3.612, 4.666], [2.085, 6.019, 5.5], [4.17, 2.408, 5.5], [-2.085, 6.019, 5.5], [0.0, 2.408, 5.5], [4.169, 2.4, 8.081], [-2.087, 6.016, 8.082], [2.091, 6.013, 8.083], [-0.001, 2.403, 8.07], [0.003, 7.214, 8.849], [6.248, 3.61, 8.873], [4.173, 7.211, 8.893], [2.093, 3.609, 8.883], [0.02, 7.193, 11.41], [0.039, 2.358, 11.452], [2.694, 3.914, 11.502], [4.2, 6.51, 11.508], [5.704, 3.914, 11.494], [2.765, 5.603, 13.132], [4.208, 3.124, 13.12], [-2.695, 5.599, 13.124], [1.368, 3.14, 13.163], [-1.305, 3.14, 13.147], [0.028, 0.824, 13.169], [5.526, 0.724, 13.242], [2.876, 0.728, 13.25], [0.032, 5.655, 13.24], [4.192, 1.613, 15.287], [-1.39, 6.372, 15.295], [1.444, 6.368, 15.279], [0.018, 3.979, 15.296], [6.968, 1.578, 15.297], [1.407, 1.576, 15.307], [4.192, 6.373, 15.296], [2.813, 3.989, 15.293], [5.567, 3.988, 15.301], [0.04, 5.588, 17.451], [2.824, 0.762, 17.447], [-2.75, 5.571, 17.443], [1.426, 3.181, 17.411], [0.024, 0.756, 17.411], [2.812, 5.582, 17.453], [-1.367, 3.176, 17.413], [5.586, 0.756, 17.458], [4.208, 3.18, 17.451], [1.406, 6.394, 19.571], [4.189, 1.581, 19.563], [-1.379, 6.388, 19.576], [2.796, 3.985, 19.593], [1.402, 1.576, 19.573], [4.191, 6.39, 19.596], [0.018, 3.976, 19.579], [6.972, 1.578, 19.581], [5.579, 3.988, 19.596], [0.03, 5.584, 21.737], [2.818, 0.763, 21.735], [-2.744, 5.581, 21.752], [1.428, 3.172, 21.715], [0.024, 0.76, 21.73], [2.807, 5.581, 21.736], [-1.367, 3.169, 21.737], [5.582, 0.763, 21.747], [4.204, 3.17, 21.739]]}}], "notes_on_the_results": {"notes": ["in cells 1 and 2 the two interfaces together are rich in the semiconductor's anions, as the search could choose among a face's endings and add atoms; a real contact with fewer to draw on could have another barrier", "at electron barriers under 0.18 eV the Fermi level is inside r²SCAN's own conduction band, whose electrons may hold the barrier up", "the search could add or remove atoms at the chemical potentials given, as if from a reservoir, and the interface energy includes what that gained; had the two crystals been their only source, with pure elements left over, the same cells would give 2.43 J/m², or less if those elements reacted in turn", "the calculated gap is 0.2 to 0.4 eV narrower than the measured one"]}, "run_times": ["structure search with the learned potential PET-MAD, 2 runs (101 to 121 atoms): 366 to 460 s each on 16 vCPUs (Intel Xeon).", "r²SCAN relaxation in our DFT code, 2 runs (101 to 121 atoms): 132 to 141 s each on 16 vCPUs (AMD EPYC, Intel Xeon).", "r²SCAN single point in our DFT code (101 atoms): 339 s on 16 vCPUs (AMD EPYC).", "r²SCAN single point in our DFT code (121 atoms): 258 s on 16 vCPUs (AMD EPYC)."]}